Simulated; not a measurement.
{"step": "CH3C(C)O* + O* → CH2C(C)O* + OH*", "face": "Ru(10-15)", "about": "Part of a network of reactions for the thermal atomic layer deposition of Ru on itself. The slab was cut from the crystal at rev-vdW-DF2's lattice (a = 2.711, c = 4.276 Å), and is 7.2 Å thick, with its lowest 50% of atoms held. It has narrow (0001) terraces, between steps of both close-packed sorts. In rev-vdW-DF2's tests of this slab with Cl, CO and an adatom, a finer k-mesh than the energies' moved an energy of adsorption by up to 0.01 eV (0.6%), a wider cell (where the site was the same) by 0.01 eV (0.6%), and more held layers by 0.13 eV (7.0%), where the percentages are of those energies' mean size.", "method": "Plane-wave PAW DFT in our DFT code. rev-vdW-DF2 made the structures and vibrations, from starts that learned potentials proposed, and r²SCAN+rVV10, optB88-vdW and RPBE are single points on those structures. optB88-vdW is close kin to rev-vdW-DF2, so their agreement shows little, and RPBE has no dispersion, so it binds large fragments too weakly. A star marks what is adsorbed. Each fragment is alone in its cell on a clean face, where a film that grows is crowded and rough. Energies are electronic, with no zero-point energy unless they say so. The slab is Ru80, with its lowest 40 atoms held, in a cell of 1.35 nm² by 25 Å, with a dipole correction. Its k-mesh is 2×2 shifted for structures and 3×3 for energies, which are extrapolated from a Gaussian smearing of 0.2 eV. Each energy had a search for lower electronic states. rev-vdW-DF2's also tested for a magnet, and the other methods have spin only where it found one. Wavenumbers are with the slab held still, so by the reduced mass the stretch of a bond to one of its atoms is too low, by up to about half where that atom is much the lighter. Reactants and products are each at their lowest found, and apart, from runs that aren't among those timed here. Atoms count as bonded within 1.22 times the sum of their covalent radii plus 0.1 Å, and hollows of different stacking aren't told apart.", "search": "The learned potential PET-MAD began 18 scans and 40 guesses with the bonds half made, and refined the lowest, which it also tried at 24 other places. Another learned potential climbed from 32 copies of the lowest tops. DFT tried 4 of the lowest paths, and a lower one may exist. Moves between sites and conformers are taken to be faster than the step. One calculator jumped between all these structures, which is the likely cause of any warning on its trajectory's energy.", "known_errors": ["Against 15 barriers of small molecules on Ru, Rh, Ir and NiAl, derived from measurements (three are those of functionals that match molecular beams, one of them RPBE), the mean absolute error was 0.41 eV (46% of the mean size) in rev-vdW-DF2, 0.50 (55%) in r²SCAN+rVV10, 0.35 (39%) in optB88-vdW and 0.16 (18%) in RPBE. On average rev-vdW-DF2 put the 7 from the gas 0.56 eV (77%) too low, the 5 splittings on the surface 0.29 eV (31%) too low and the 3 recombinations 0.28 eV (22%) too high. In rev-vdW-DF2, 29 differences between them of over 0.2 eV (0.87 on average) were 58% off, and 86% had the right sign. So rev-vdW-DF2 missed our pass mark (0.2 eV and 25%, with differences under 50% off and 85% right in sign). RPBE met it. Trends between faces are barely tested. No measured case had a halogen, a precursor or a large ligand, or was on Mo or a silicide.", "A random 162 steps were searched again on PET-MAD alone, about three times as hard and from another seed. In rev-vdW-DF2 its top was over 0.1 eV lower (about 14% of a typical barrier) in 24, and that much higher in 11. Only 10 of the lower ones were converged saddles that lead to the products, and those were at most 0.5 eV lower.", "As a test of the program alone, VASP made r²SCAN+rVV10 single points on the same structures for 1099 steps of smaller fragments without spin. Its barriers differed from our DFT code's by a mean 0.004 eV (0.6% of their mean size), and by at most 0.03."], "outcome": "The top is a saddle that was converged on DFT's forces, with a negative curvature along its mode. DFT relaxations from its two sides gave the structures before and after it. Those could stop at 0.05 eV/Å, so either may be a shelf and no true minimum.", "top_above_the_reactants_eV": {"rev-vdW-DF2": 1.31, "r²SCAN+rVV10": 1.4, "optB88-vdW": 1.3, "RPBE": 1.31, "range": "0.10 eV, 8% of their mean size (0.10 eV without RPBE)"}, "reaction_energy_eV": {"rev-vdW-DF2": 0.04, "r²SCAN+rVV10": 0.03, "optB88-vdW": 0.07, "RPBE": 0.03, "range": "0.04 eV, of values near zero (0.04 eV without RPBE)", "signs": "too near zero to tell"}, "rates": {"about": "By transition-state theory, at kT/h over the highest in free energy of the top and the two sides, with no tunnelling, diffusion or count of equivalent paths. Where two fragments meet, a constant is per site, and is to be multiplied by both coverages. The adsorbate's atoms vibrate harmonically on a rigid slab, with imaginary modes and those under 50 cm⁻¹ raised to that, which understates the entropy of what is loosely bound.", "°C": [200, 300, 400], "forward": {"rev-vdW-DF2_zero_point_change_to_the_top_eV": -0.14, "rev-vdW-DF2_prefactor_over_the_top_at_300_°C_per_s": "3.3e+12", "log10_rate_constant_per_s": {"rev-vdW-DF2": [0.1, 2.3, 3.8], "r²SCAN+rVV10": [-1.0, 1.4, 3.1], "optB88-vdW": [0.1, 2.3, 3.9], "RPBE": [0.1, 2.3, 3.8], "range": [1.1, 0.9, 0.8], "range_without_RPBE": [1.1, 0.9, 0.8]}}, "backward": {"rev-vdW-DF2_zero_point_change_to_the_top_eV": -0.12, "rev-vdW-DF2_prefactor_over_the_top_at_300_°C_per_s": "6.1e+12", "log10_rate_constant_per_s": {"rev-vdW-DF2": [0.6, 2.7, 4.2], "r²SCAN+rVV10": [-0.6, 1.7, 3.4], "optB88-vdW": [1.0, 3.1, 4.5], "RPBE": [0.4, 2.6, 4.1], "range": [1.6, 1.4, 1.1], "range_without_RPBE": [1.6, 1.4, 1.1]}}}, "in_rev-vdW-DF2": {"apart": {"CH3C(C)O*": "C to 3 Ru; C to 1 Ru; O to 2 Ru", "O*": "O to 2 Ru", "CH2C(C)O*": "C to 3 Ru; C to 2 Ru; C to 1 Ru; O to 1 Ru", "OH*": "O to 2 Ru"}, "along_the_path": {"before": {"eV_against_the_top_on_the_structures_mesh": -0.85, "parting_C3–H6_Å": 1.1, "forming_H6–O8_Å": 2.66, "bonded": "C to 3 Ru; O to 1 Ru; O to 2 Ru"}, "top": {"eV_against_the_top_on_the_structures_mesh": 0.0, "parting_C3–H6_Å": 1.47, "forming_H6–O8_Å": 1.19, "bonded": "C to 3 Ru; O to 1 Ru; O to 2 Ru"}, "after": {"eV_against_the_top_on_the_structures_mesh": -0.37, "parting_C3–H6_Å": 2.96, "forming_H6–O8_Å": 0.98, "bonded": "C to 3 Ru; O to 2 Ru (×2)"}}, "at_the_top": {"bonds_to_the_slab_Å": {"C1–Ru(s)": [2.01, 2.05, 2.06], "O7–Ru(s)": [2.02], "O8–Ru(s)": [2.0, 2.03]}, "own_bonds_Å": {"C1–C2": 1.47, "C2–C3": 1.41, "C3–H4": 1.09, "C3–H5": 1.09, "C2–O7": 1.33, "H6–O8": 1.19}, "bader_charge_e": -1.52, "bader_charges_e": {"C1": -0.52, "C2": 0.62, "C3": -0.15, "H4": 0.04, "H5": 0.05, "H6": 0.44, "O7": -1.04, "O8": -0.96}, "work_function_eV": {"clean": 4.87, "with_it": 4.96}, "d_band_centre_of_the_bonded_atoms_when_clean_eV": -1.43, "largest_move_of_a_slab_atom_Å": 0.15, "wavenumbers_cm-1": "1273i 91 139 206 263 288 326 399 418 541 568 596 638 647 904 959 969 1144 1214 1259 1340 1458 3022 3116", "structure_Å": "C1 0.00 0.00 -0.01; C2 0.63 -0.03 1.31; C3 0.40 -1.03 2.27; H4 -0.53 -1.61 2.17; H5 0.76 -0.84 3.28; H6 1.45 -1.94 1.81; O7 1.59 0.87 1.51; O8 2.44 -2.38 1.32; Ru(s) 0.26 1.44 -1.45; Ru(s) 0.56 -1.31 -1.48; Ru(s) -1.89 -0.19 -0.65; Ru(s) 2.54 1.65 -0.09; Ru(s) 2.93 -1.07 -0.10; Ru(s) 3.06 -3.72 -0.07"}}, "run_times": ["a search for a fragment's poses with the learned potential PET-MAD (87 atoms): 471 s on 16 vCPUs (AMD EPYC).", "a search for a step's saddles with the learned potential PET-MAD (88 atoms): 814 s on 16 vCPUs (AMD EPYC).", "rev-vdW-DF2 search for a saddle and its ends in our DFT code, with the learned potential PET-MAD choosing the steps, 2 runs (88 atoms): 2,406 to 4,283 s each on 16 vCPUs (Intel Xeon).", "rev-vdW-DF2 relaxation of a slab in our DFT code (80 atoms): 45 s on 16 vCPUs (AMD EPYC).", "rev-vdW-DF2 single point on a slab in our DFT code, with a search for lower electronic states, 3 runs (80 to 88 atoms): 31 to 444 s each on 16 vCPUs (AMD EPYC).", "r²SCAN+rVV10 single point on a slab in our DFT code, with a search for lower electronic states, 2 runs (80 to 88 atoms): 170 to 286 s each on 16 vCPUs (AMD EPYC).", "optB88-vdW single point on a slab in our DFT code, with a search for lower electronic states, 2 runs (80 to 88 atoms): 45 to 107 s each on 16 vCPUs (AMD EPYC, Intel Xeon).", "RPBE single point on a slab in our DFT code, with a search for lower electronic states, 2 runs (80 to 88 atoms): 39 to 57 s each on 16 vCPUs (AMD EPYC).", "searches for saddles and their ends with a learned potential, and not DFT (88 atoms): 21 s on one shared H100.", "rev-vdW-DF2 force constants of an adsorbate by finite differences in our DFT code, 2 runs (88 atoms): 551 to 768 s each on 16 vCPUs (AMD EPYC, Intel Xeon)."]}